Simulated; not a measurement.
{"formula": "Y2ZnSe", "space_group": "Cmcm", "property": "optical response and colour of a metal", "method": {"name": "r²SCAN", "program": "dft", "known_error": "In our tests on 21 metals, its reflectance near 633 nm missed the measured one by 4 percentage points in the median, but by 19 to 28 in copper, TiN and AuAl₂, and in an earlier test by 38 in VN."}, "notes": ["The spectrum is that of independent particles, without local fields or spin–orbit coupling. The free electrons' damping isn't calculated, but taken as 0.1 eV. The transitions between bands are smeared by 0.1 eV, and their lifetimes, which would smooth peaks and dips, are left out.", "A reflectance is a flat surface's at normal incidence, and the colour is that of its mirror reflection in daylight. They and ε are means over polarisations. The film is free-standing and has that mean ε, and the sunlight is AM1.5G. The sphere is far smaller than the wavelength, and a value for a range is a mean over photon energy. The dip is the lowest clear local minimum from 390 to 750 nm, and its place is only rough.", "The lowest plasmon is taken as the first energy at which ε₁ rises through zero with an ε₂ under 2, or under 5 if that zero is sharp. The strongest peak of energy loss can lie far higher. Over 8 eV ε₁ often grazes zero, so the plasmon can be many eV wide, and another zero could have counted. Its energy hasn't been tested against measurement."], "structure": {"cell": {"a": 4.056, "b": 22.697, "c": 4.143}, "sites": [["Y", "4c", 0, 0.0678, 0.25], ["Y", "4c", 0, 0.321, 0.25], ["Zn", "4c", 0, 0.4617, 0.25], ["Se", "4c", 0, 0.1936, 0.25]], "relaxed_in": "r²SCAN", "starting_structure": "a calculated one from the Alexandria database"}, "values": {"unscreened_plasma_energy_of_free_electrons_eV": 3.17, "least_unscreened_plasma_energy_over_polarisations_eV": 2.6, "polarisation_of_plasmon_and_onset": "along c", "lowest_plasmon_eV": 14.32, "interband_onset_eV": null, "reflectance_percent": {"450 nm": 25, "550 nm": 44, "633 nm": 56, "650 nm": 57}, "permittivity_at_633_nm": {"ε1": -4.8, "ε2": 7.9}, "dip_in_reflectance": {"wavelength_nm": 400, "reflectance_percent": 23}, "interband_ε2": {"0.5 eV": 41, "0.75 eV": 43, "1 eV": 30, "1.25 eV": 23, "1.5 eV": 15, "2 eV": 7.4, "3 eV": 4.7, "5 eV": 7.5}, "plasmonic_quality_−ε1/ε2_at_633_nm": 0.6, "colour_CIELAB": {"L*": 72, "a*": 8, "b*": 24, "C*": 25}, "sunlight_absorbed_by_an_opaque_piece_percent": 46, "daylight_through_a_10_nm_film_percent": 56, "width_of_hyperbolic_range_eV": 0.0, "absorption_of_a_small_sphere_in_water_um2_per_um3": {"400 to 700 nm": 32, "700 to 1350 nm": 7.4}, "mean_interband_ε2_from_800_to_2500_nm": 31}, "ground_state": {"method": "r²SCAN", "program": "dft", "energy_above_hull_meV_per_atom": 0, "magnetic_order": "none"}, "notes_on_the_results": {"notes": ["The free electrons' plasma energy is 3.17 eV (3.3 along a, 2.6 along b and 3.5 along c). The plasmon is given for light polarised along c, where the crystal conducts best. That polarisation's ε₁ first rises through zero at 0.54 eV, but with an ε₂ of 43 that is too damped to count as a plasmon. The lowest zero that is sharp, or has little loss, is the plasmon at 14.32 eV.", "Up to 8 eV, the mean ε₂ of the transitions between bands has a local peak of 7.8 at 5.2 eV. For light polarised along c, the ε₂ of the transitions between bands is already over 1 at 0.3 eV, the lowest energy that is looked at, so no onset is given. A clear window, in which it stays under 1 just above the plasmon, is looked for only where the plasmon lies under 5 eV.", "At 633 nm, depending on the polarisation, it reflects 59% along a, 52% along b and 57% along c, a contrast of 6 points by the unrounded values.", "Between 0.5 and 5 eV, a small sphere of it in water absorbs with its most prominent peak at 2.23 eV, where its cross-section for each volume is 46 μm² per μm³ and ε is −2.0 + 3.5i for the polarisation that absorbs most. The sphere's plasmon needs ε₁ near −3.5 and a small ε₂.", "From 6.93 eV to 7.51 eV, ε₁ is negative for one polarisation and positive for another, and that is the widest of several such stretches. But to count as hyperbolic it has to be larger in size than ε₂ in both, and no such range is 0.05 eV wide. Within that stretch it comes nearest at 7.16 eV, where ε is −2.3 + 6.4i along a, 2.3 + 6.1i along b and −1.5 + 6.7i along c."]}, "run_times": {"this_property": ["r²SCAN single point with independent-particle optics (8 atoms, 432 k-points, 74 empty bands): 39 min on 4 vCPUs (AMD EPYC)."]}}